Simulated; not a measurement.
{"formula": "Mg4HgS5", "space_group": "R3m", "property": "point defect", "of": {"defect": "F on S's site", "site": ["S", "3a", 0, 0, 0.9505]}, "method": {"name": "HSE06 supercell at one k-point, with the atoms held where r²SCAN left them after a search in PBEsol, and corrected for its size", "program": "VASP 6.6.1, with our DFT code for the band gap and the permittivities, and pydefect 0.10.1 for the correction"}, "notes": ["Only the nearest neighbours are listed, so longer bonds may be left out.", "The remaining notes are on the crystal's structure and ground state.", "The gap in r²SCAN is typically 20 to 30% too narrow, by our tests."], "caution": "Some of these results are doubtful; see the notes after them.", "structure": {"cell": {"a": 4.044, "c": 49.432}, "sites": [["Mg", "3a", 0, 0, 0], ["Mg", "3a", 0, 0, 0.1969], ["Mg", "3a", 0, 0, 0.3988], ["Mg", "3a", 0, 0, 0.7978], ["Hg", "3a", 0, 0, 0.597], ["S", "3a", 0, 0, 0.1472], ["S", "3a", 0, 0, 0.3492], ["S", "3a", 0, 0, 0.5454], ["S", "3a", 0, 0, 0.7482], ["S", "3a", 0, 0, 0.9505]], "relaxed_in": "r²SCAN", "starting_structure": "a calculated one from the Alexandria database"}, "values": {"host_band_gap_eV": 2.28, "stable_charges": null, "transition_levels": [{"charges": "+1/-1", "above_valence_band_eV": null, "below_conduction_band_eV": null}]}, "ground_state": {"method": "r²SCAN", "program": "our DFT code", "energy_above_hull_meV_per_atom": 38, "magnetic_order": "none"}, "notes_on_the_results": {"notes": ["Charges from +1 to −1 were calculated, in a supercell of 70 atoms whose images lie 10.7 Å apart. There, at one mean-value k-point, away from Γ, VASP relaxed 14 defect structures with PBEsol, and then, with r²SCAN, the best at each charge that the defect held. A relaxation stops, often at its first step in the second functional, once it is predicted to gain under 4 meV more in the first or 8 meV in the second, and that gain is counted. One that runs out of steps may have up to 50 meV left. The size correction (after Kumagai and Oba) uses a static permittivity of 7.3 to 8.7 by axis. Of three sites it is on the one that is lowest at a charge of +1, by 0.57 and 0.61 eV in PBEsol. Its other charges were started only there, and on another site its levels may differ. Of the five sites that S has, only three were calculated.", "VASP then ran HSE06 on two of the defect's structures and on the perfect cell, with the atoms held. Those are the states that were stable in r²SCAN or might become so, and the hybrid hasn't tested any other charge. The valence-band top is the perfect cell's highest level, moved by r²SCAN's step from its k-point to the true top, and the gap of 2.3 eV is HSE06's by our DFT code. These values leave out spin–orbit coupling, which narrows the ground state's gap by 0.03 eV.", "As the Fermi level rises through the gap, the defect's charge seems to go from +1 to −1. (+1/−1) isn't settled: at a charge of 0, the search for a trapped electron found only one that has at most a quarter of its orbital on any one atom, and whose depth this method can't give. Such a carrier can still be a small polaron that one atom shares with its neighbours. By r²SCAN or r²SCAN+rVV10, with the self-interaction taken out, most that we examined had over two thirds of their orbital on seven atoms. Whatever that state's energy, the charges +1 and −1 cross 1.40 eV above the valence-band top and 0.88 eV below the conduction-band bottom, so the donor level is at least that deep. The charge of −1 may not be stable at all, since the state at a charge of 0 may lie lower.", "Counting from the valence-band top, the study from r²SCAN's energies, in the same gap, has (+1/−1) unsettled at 1.24 eV.", "At a charge of +1, it has 1 Mg at 1.88 Å, where S had 1 Mg at 2.45 Å and 3 Hg at 2.54 Å (of which 3 Hg are now 2.92 Å away), and lies 0.3 Å off the site. At a charge of −1, it has 1 Mg at 1.85 Å and 1 Hg at 2.52 Å, where S had 1 Mg at 2.45 Å and 3 Hg at 2.54 Å (of which 2 Hg are now 3.14 to 3.22 Å away), and lies 1.7 Å off the site, and 2 Hg atoms have moved 0.8 Å towards the defect's site."], "on_the_method": {"known_error": "Twenty donors' levels were 0.13 eV from measured ones on average, but the eight deeper than 0.1 eV were 0.3 off and the worst 1.2."}}, "run_times": {"this_property": ["Our DFT code, r²SCAN single point (10 atoms, 49 k-points): 8 s on 4 vCPUs (AMD EPYC).", "Our DFT code, HSE06 single point (10 atoms, 49 k-points): 19 s on 16 vCPUs (Intel Xeon).", "Our DFT code, r²SCAN single point with band energies (10 atoms, 100 k-points, bands at 4 k-points): 6 s on 4 vCPUs (AMD EPYC).", "Our DFT code, r²SCAN DFPT Γ-point phonons, permittivity and Born charges with their ground state (10 atoms, 100 k-points, further k-points of its own for the field's response): 55 s on 16 vCPUs (AMD EPYC).", "pydefect, finite-size charge corrections, 19 runs: 2 to 5 s each on 4 vCPUs, summing to 49 s.", "Its runs, timed or not, include those on the perfect crystal, and the semilocal search for the defect's structures."]}}